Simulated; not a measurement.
{"formula": "OsP2", "space_group": "Pnnm", "property": "relaxed structure and ground state", "method": {"name": "r²SCANh", "program": "dft", "in_general": "The crystal is relaxed with density functional theory in a plane-wave PAW code, using r²SCANh, a hybrid of r²SCAN with a tenth of exact exchange, with spin. DFT starts from a learned potential's guess (PET-MAD or PET-OMat) where that lies near the starting structure, and from the starting structure too where the guess goes far. A few collinear magnetic orders are tried wherever a moment survives, and the relaxation keeps the starting symmetry unless such an order lowers it. All this is at 0 K, for perfectly ordered crystals, without zero-point energy, spin–orbit coupling, a Hubbard U or long-range dispersion forces. Here r²SCAN relaxes each crystal first and searches its magnetic orders. r²SCANh then relaxes it again on a coarser k-mesh, and its energy is corrected to the usual mesh by the change that r²SCAN shows between the two. That leaves an error of about 2 meV per atom in an insulator, and up to 20 in a metal. Where both functionals give a crystal no moments and a gap of over 0.15 eV, and r²SCAN shows that the coarser mesh displaces its structure, that is corrected in the same way."}, "structure": {"cell": {"a": 5.09, "b": 5.896, "c": 2.928}, "sites": [["Os", "2a", 0, 0, 0], ["P", "4g", 0.1632, 0.3731, 0]], "relaxed_in": "r²SCANh", "starting_structure": "a measured one from the Crystallography Open Database", "before_relaxation": {"space_group": "Pnnm", "cell": {"a": 5.101, "b": 5.902, "c": 2.918}, "sites": [["Os", "2a", 0, 0, 0], ["P", "4g", 0.1634, 0.3723, 0]]}}, "values": {"volume_Å3_per_atom": 14.64, "density_g_per_cm3": 9.53, "formation_energy_eV_per_atom": -0.665, "band_gap_eV": 1.41, "least_direct_gap_eV": 1.8, "magnetic_order": "none"}, "measured": ["Measured at an unlisted temperature: a = 5.101 Å, b = 5.902 Å and c = 2.918 Å (Acta Chemica Scandinavica A 31, 253, 1977; COD 9009916). The relaxed volume is the same. In the measured cell, the relaxed fractional coordinates put every atom within 0.01 Å of its measured place."], "notes_on_the_results": {"notes": ["Relaxed OsP₂: space group Pnnm, 6 atoms in the primitive cell, 14.64 Å³ per atom, 9.53 g/cm³", "Neighbours: Os has 6 P (2 at 2.35 and 4 at 2.38 Å) and 2 Os at 2.93 Å [OsP₆ octahedron, angles 76 to 104°]. P has 1 P at 2.24 Å and 3 Os (1 at 2.35 and 2 at 2.38 Å).", "Formation energy: −0.665 eV per atom, from hcp Os (space group P6_3/mmc) and black P (space group Cmce; measured enthalpies start from red P or else from white P, which lies higher).", "Magnetism: no moments. No lower state with moments came from a search in r²SCAN, or from a start with high spins in r²SCANh.", "r²SCAN had relaxed the crystal to 14.78 Å³ per atom.", "Band gap (r²SCANh): 1.41 eV, indirect, from a point near k = (0, 0.37, 0.18) to a point near k = (0, 0, 0.17). The least direct gap is 1.80 eV, at a point near k = (0, 0, 0.04). On this structure r²SCAN's gap is 0.91 eV, and its least direct gap is 1.23 eV. Here k is in the reciprocal axes of the conventional cell."]}, "run_times": {"this_calculation": ["The learned potential PET-MAD, first guess at the structure, which DFT may not use (6 atoms): 11 s on 4 vCPUs (AMD EPYC).", "r²SCAN single point, 4 runs (6 atoms): from 5 s (108 k-points) to 8 s (480 k-points) on 4 vCPUs (Intel Xeon), summing to 28 s.", "r²SCAN relaxation (6 atoms, 216 k-points, 6 steps): 11 s on 4 vCPUs (Intel Xeon).", "r²SCANh single point, 2 runs (6 atoms, 108 k-points): 10 s and 14 s (spin-polarised) on 16 vCPUs (Intel Xeon).", "r²SCANh single point (6 atoms, 108 k-points, spin-polarised): 42 s on 16 vCPUs (Intel Xeon).", "r²SCANh relaxation (6 atoms, 108 k-points, 6 steps): 21 s on 16 vCPUs (AMD EPYC).", "r²SCAN single point with band energies, 4 runs (6 atoms, 108 k-points): from 6 s (bands at 26 k-points) to 7 s (bands at 31 k-points) on 4 vCPUs (Intel Xeon), summing to 26 s.", "r²SCANh single point with band energies (6 atoms, 250 k-points, bands at 7 k-points): 18 s on 16 vCPUs (Intel Xeon).", "Together these used 33 vCPU-minutes."]}}